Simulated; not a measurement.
{"formula": "Nd3NiGaS7", "space_group": "P6_3", "property": "surface energy and band edges", "of": {"face": "(0 0 0 1)", "terminations": ["S (out of 4 S), with 3 Nd at 1.34 Å, 3 S at 1.86 Å, 4 S at 3.07 Å and Ni at 3.34 Å beneath it as cut", "Ga, with Ni at 0.63 Å, 3 S (out of 4 S) at 0.91 Å and 3 S at 2.11 Å beneath it as cut"]}, "method": {"name": "r²SCAN on a slab", "program": "our DFT code"}, "notes": ["The cut isn't flat, but goes round some atoms.", "The cut breaks 7.1 Nd–S (2.89 to 3.09 Å), 3.5 Ni–S (2.53 Å) and 2.4 Ga–S (2.24 Å) bonds per nm², for the two new faces together.", "The slab's two sides differ, so its energy and stress are their means, and any pair of numbers is in the order of the terminations.", "The slab is bare and stoichiometric. A learned potential (PET-OMat) chose its cut.", "The remaining notes are on the crystal's structure and ground state.", "Nd is calculated as trivalent, with its 4f electrons held in the core, so their moment and levels are left out. Its PAW file is pslibrary's, regenerated with an added f projector that was set by agreement with VASP.", "r²SCAN can choose the wrong magnetic order, or give one to a crystal that really has none."], "caution": "Some of these results are doubtful; see the notes after them.", "structure": {"cell": {"a": 9.881, "c": 6.208}, "sites": [["Nd", "6c", 0.1554, 0.3757, 0], ["Ni", "2a", 0, 0, 0.3222], ["Ga", "2b", "1/3", "2/3", 0.4235], ["S", "2b", "1/3", "2/3", 0.7846], ["S", "6c", 0.0915, 0.5686, 0.2765], ["S", "6c", 0.0962, 0.2265, 0.5836]], "relaxed_in": "r²SCAN", "starting_structure": "a calculated one from the Materials Project", "slab": {"atoms": 72, "thickness_A": 18.6, "surface_cell": {"a": 9.88, "b": 9.88, "gamma": 120.0}}}, "values": {"mean_surface_energy_J_per_m2": null, "ionisation_energy_eV": null, "electron_affinity_eV": null}, "ground_state": {"method": "r²SCAN", "program": "our DFT code", "energy_above_hull_meV_per_atom": 0, "magnetic_order_without_4f_moments": "antiferromagnetic"}, "notes_on_the_results": {"notes": ["Those differ slightly, which adds to the error of any difference between the runs, and can by itself fail a check.", "As cut, the slab has an electric field inside, from a polar cut or from charge that passes between its sides, and it wasn't relaxed. Another termination of this face needn't have one. Such a field tilts a slab's levels, and makes its energy depend on its thickness. So its figures are unreliable, and none is given as a value.", "The remaining notes are on the crystal's structure and ground state.", "Without a U, the gap in r²SCAN of a compound with moments on an open d shell can be several times too narrow."], "on_the_method": {"known_error": "None applies, since it gives no value."}}, "run_times": {"this_property": ["The learned potential PET-OMat, first guess at the structure, which DFT may not use (24 atoms): 11 s on 4 vCPUs (AMD EPYC).", "The learned potential PET-OMat, screening and relaxations of candidate slabs, 5 runs: from 62 s (at most 96 atoms, 1 face) to 4.8 min (at most 96 atoms, 12 faces) on 16 vCPUs, summing to 11 min.", "Our DFT code, r²SCAN relaxation in a fixed cell, 5 runs (spin-polarised, cell with vacuum): from 67 s (48 atoms, 6 k-points, 7 steps) to 4.7 min (72 atoms, 12 k-points, 6 steps) on 16 vCPUs (AMD EPYC), summing to 13 min.", "Our DFT code, r²SCAN single point, 25 runs (spin-polarised): from 20 s (24 atoms, 36 k-points) to 25 min (96 atoms, 30 k-points, cell with vacuum) on 16 vCPUs (AMD EPYC), summing to 94 min.", "Our DFT code, r²SCAN single point (120 atoms, 25 k-points, spin-polarised, cell with vacuum): 20 min on 32 vCPUs (AMD EPYC).", "Our DFT code, r²SCAN single point with band energies, 4 runs (spin-polarised): from 23 s (24 atoms, 36 k-points, bands at 1 k-point) to 6.2 min (72 atoms, 12 k-points, bands at 17 k-points, cell with vacuum) on 16 vCPUs (AMD EPYC), summing to 17 min.", "Our DFT code, HSE06 single point with band energies (24 atoms, 36 k-points, bands at 2 k-points, spin-polarised): 9.3 min on 32 vCPUs (AMD EPYC).", "Our DFT code, HSE06 single point, unfinished, 2 runs (48 atoms, spin-polarised, cell with vacuum): 6.0 h (6 k-points) and 6.0 h (4 k-points) on 16 vCPUs (AMD EPYC).", "Our DFT code, HSE06 single point, unfinished (48 atoms, 9 k-points, spin-polarised, cell with vacuum): 5.0 h on 32 vCPUs (AMD EPYC).", "Our DFT code, r²SCAN single point, 2 runs (72 atoms, spin-polarised, cell with vacuum): 7.9 min (9 k-points) and 21 min (36 k-points) on 16 vCPUs (AMD EPYC).", "Our DFT code, r²SCAN relaxation in a fixed cell, 2 runs (spin-polarised, cell with vacuum, 6 steps): 5.9 min (48 atoms, 4 k-points) and 22 min (72 atoms, 9 k-points) on 16 vCPUs (AMD EPYC).", "Together these used 419 vCPU-hours.", "These runs were for 8 cuts of its faces together."]}}